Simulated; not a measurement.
{"formula": "Ba2MgReN4", "space_group": "P2_1/m", "property": "lattice thermal conductivity", "of": {"temperature_K": 300}, "method": {"name": "the phonons' Boltzmann equation with three-phonon, four-phonon and isotope scattering but none by electrons, and wave-like tunnelling between branches, on forces from r²SCAN", "program": "The DFT code, phono3py 4.13 and FourPhonon 1.3, with our own scripts for the force constants", "known_error": "In our test on six metals, against the lattice's part in published calculations that have the electrons' scattering, three came within 15% and three were about 2 to 4 times too high, and four carbides and nitrides that we checked for their high values were 4 to 9 times too high."}, "notes": ["The crystal is taken as perfectly ordered, and any mixing of its elements on one kind of site, as in a solid solution, would usually lower the conductivity, and greatly if their masses differ widely.", "The conductivity is a mean over directions, for the perfect lattice as it is at 0 K, whether or not that survives to this temperature.", "The force constants were fitted to the forces in 86 randomly displaced supercells, without the long-range forces of Born charges, which need a gap.", "In r²SCAN the crystal has no gap, or one of under 0.1 eV. Heat that electrons carry, which is most of a good metal's, is left out, and so is their scattering of phonons. In our test, InAs, InSb and black phosphorus, whose calculated gaps are under 0.1 eV, came within 13% of their measured conductivities. Cu, TiC and θ-TaN came within 15% of the lattice's part in published calculations that have that scattering, but W was 4 times as high. Al was about 2 to 3.5 times as high as published even without it. TiN, HfN, TaC and NbC, which were checked for their high values, were 4 to 9 times as high as published lattice parts.", "The strongest bonds set the cubic forces' share, which says little of a loosely held atom.", "The carriers' medians are weighted by the heat that each mode carries, and that of the free path needn't be the product of the other two. These medians follow whichever modes still carry the heat, so more scattering can raise them.", "Branches are counted from the lowest at each wavevector.", "The phonons' mesh has 441 wavevectors, and a listed mode's share of the heat is that of all its equivalent wavevectors together. The modes nearest Γ also stand for the longer waves that the mesh misses, so their shares, and those of the lowest frequencies, depend on the mesh.", "Tunnelling between branches is in the conductivity, and is left out of the shares of the heat and of the medians.", "An element's sites are numbered in the order in which the structure lists them.", "The heat capacity and the diffusivity too are the vibrations' alone.", "The supercells' electrons are smeared by 0.2 eV, which weakens any anomaly that comes from the Fermi surface.", "Wavevectors q are in the reciprocal axes of the conventional cell.", "The values leave out spin–orbit coupling."], "caution": "Some of these results are doubtful; see the notes after them.", "structure": {"cell": {"a": 6.601, "b": 6.109, "c": 7.017, "beta": 105.44}, "sites": [["Ba", "2e", 0.2085, 0.25, 0.4268], ["Ba", "2e", 0.221, 0.25, 0.9304], ["Mg", "2e", 0.6785, 0.25, 0.2957], ["Re", "2e", 0.694, 0.25, 0.7961], ["N", "2e", 0.8484, 0.25, 0.0625], ["N", "2e", 0.8533, 0.25, 0.6103], ["N", "4f", 0.4702, 0.5061, 0.2467]], "relaxed_in": "r²SCAN", "starting_structure": "a guess, made by putting other elements into another crystal's structure, and relaxing or resizing it with learned potentials"}, "values": {"conductivity_W_per_m_K": 4.7, "conductivity_by_axis_W_per_m_K": {"a": 4.1, "b": 5.5, "c": 4.6}, "principal_conductivities_W_per_m_K": [3.9, 4.6, 5.5], "isotopically_pure_conductivity_W_per_m_K": 4.7, "conductivity_in_100_nm_grains_W_per_m_K": 2.8, "conductivity_by_axis_within_one_100_nm_grain_W_per_m_K": {"a": 2.3, "b": 3.2, "c": 3.0}, "frequency_below_which_heat_is_carried_in_100_nm_grains_cm-1": {"50%": 58, "90%": 145}, "percent_of_heat_by_the_lowest_three_branches_in_100_nm_grains": 66, "lattice_thermal_diffusivity_mm2_per_s": 2.4, "isochoric_heat_capacity_MJ_per_m3_K": 1.97, "heat_carriers": {"median_free_path_nm": 52, "median_speed_km_per_s": 2.4, "median_lifetime_ps": 18, "percent_of_heat_capacity_that_carries_half_the_heat": 0.65}, "frequency_below_which_heat_is_carried_cm-1": {"50%": 44, "90%": 114}, "percent_of_heat_by_frequency_cm-1": {"0 to 25": 18, "25 to 50": 41, "50 to 75": 21, "75 to 100": 7, "100 to 125": 5, "125 to 150": 3, "150 to 175": 0, "175 to 200": 0, "200 to 225": 0, "over 225": 5}, "percent_of_heat_by_branch": {"1": 31, "2": 26, "3": 23, "4": 2, "5": 1, "6": 1, "7 to 48": 18}, "modes_that_carry_the_most_heat": [{"branch": 1, "at": "q = (0, 1/9, 0)", "equivalent_wavevectors": 2, "frequency_cm-1": 14, "speed_km_per_s": 2.4, "lifetime_ps": 310, "percent_of_heat": 4.1}, {"branch": 3, "at": "q = (0, 1/9, 0)", "equivalent_wavevectors": 2, "frequency_cm-1": 32, "speed_km_per_s": 5.0, "lifetime_ps": 51, "percent_of_heat": 3.1}, {"branch": 1, "at": "q = (1/7, 0, 0)", "equivalent_wavevectors": 2, "frequency_cm-1": 18, "speed_km_per_s": 2.3, "lifetime_ps": 190, "percent_of_heat": 2.9}, {"branch": 2, "at": "q = (0, 1/9, 0)", "equivalent_wavevectors": 2, "frequency_cm-1": 17, "speed_km_per_s": 2.8, "lifetime_ps": 140, "percent_of_heat": 2.6}, {"branch": 3, "at": "q = (1/7, 1/9, 0)", "equivalent_wavevectors": 4, "frequency_cm-1": 44, "speed_km_per_s": 4.3, "lifetime_ps": 28, "percent_of_heat": 2.5}, {"branch": 3, "at": "q = (0, 1/9, 1/7)", "equivalent_wavevectors": 4, "frequency_cm-1": 44, "speed_km_per_s": 4.5, "lifetime_ps": 26, "percent_of_heat": 2.4}, {"branch": 3, "at": "q = (1/7, 0, 0)", "equivalent_wavevectors": 2, "frequency_cm-1": 36, "speed_km_per_s": 4.6, "lifetime_ps": 35, "percent_of_heat": 2.2}, {"branch": 2, "at": "q = (0, 0, 1/7)", "equivalent_wavevectors": 2, "frequency_cm-1": 19, "speed_km_per_s": 2.6, "lifetime_ps": 110, "percent_of_heat": 2.2}], "heat_capacity_weighted_anharmonic_linewidth_percent_of_frequency": 1.8, "cubic_forces_at_classical_thermal_displacements_percent_of_harmonic": 17, "four_phonon_percent_of_heat_carrying_phonons_scattering": 6, "tunnelling_percent_of_conductivity": 3}, "ground_state": {"method": "r²SCAN", "program": "dft", "energy_above_hull_meV_per_atom": 30, "magnetic_order": "none"}, "notes_on_the_results": {"notes": ["Its phonons live so long that scattering by electrons, which is left out, may well dominate. So the conductivity may be several times too high, and fall too fast with temperature.", "The direction of the lowest principal value lies 15° from the normal to b and c.", "The conductivity would be 7% higher without four-phonon scattering, and 1% lower in the relaxation-time approximation.", "Our own correction for the longest sound waves, which phono3py's mesh samples poorly, gives 16% of the conductivity.", "The grains' walls are taken to scatter every phonon. The conductivity in grains includes 0.16 W/(m K) of tunnelling, which was calculated again with the walls' scattering added to the modes' widths. The values by axis within one grain include tunnelling.", "Tunnelling isn't calculated again for the mean values without four-phonon scattering and with one isotope of each element, but is held at 0.16 W/(m K).", "By the fitted force constants, the lowest optical mode at Γ is 78 cm⁻¹, with 97% of its kinetic energy on Ba (72% on Ba1 and 25% on Ba2); and the lowest mode of the waves that double the cell, at q = (1/2, 0, 0), is 46 cm⁻¹, moving the atoms mostly along b, with 55% of its kinetic energy on Ba (30% on Ba2 and 24% on Ba1) and 32% on Re. A mode can be low because its atoms are heavy, so these shares needn't show which atom is held most loosely.", "A separate calculation of its harmonic spectrum, by frozen waves, found no imaginary mode at its own wavevectors."]}, "run_times": {"this_property": ["Drawing of randomly displaced supercells: 2 s on 4 vCPUs (AMD EPYC).", "r²SCAN single point, 90 runs: from 15 s (48 atoms, 24 k-points) to 3.3 min (80 atoms, 60 k-points) on 16 vCPUs (Intel Xeon), summing to 72 min.", "phono3py and FourPhonon, phonon Boltzmann transport with three-phonon scattering and randomly sampled four-phonon processes, after a fit of force constants to given forces (16 atoms, 441 three-phonon q-points): 3.6 min on 16 vCPUs (Intel Xeon).", "Together these used 20 vCPU-hours."]}}